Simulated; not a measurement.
{"formula": "MnAl2O4", "space_group": "Fd-3m", "property": "quasiparticle band gap", "method": {"name": "G₀W₀ from r²SCAN, without phonons or spin–orbit coupling, but for the values that name the coupling", "program": "VASP 6.6.1", "known_error": "In our tests on 16 magnetic insulators of 3d metals, G₀W₀ from r²SCAN missed the measured gap, mostly an optical one, by 0.35 eV on average and by 1.1 at worst, and was usually too narrow."}, "notes": ["The d orbitals of Mn are filled as in the ground state, but neither r²SCAN nor G₀W₀ has a U.", "Excitations within a partly filled d shell can absorb light far below this gap.", "VASP gives the quasiparticle levels, in the ground state's magnetic order, and our own scripts extrapolate them in k-points and basis and interpolate them between k-points.", "The remaining notes are on the crystal's structure and ground state.", "r²SCAN+U can choose the wrong magnetic order, or give one to a crystal that really has none."], "caution": "Some of these results are doubtful; see the notes after them.", "structure": {"origin_choice": 2, "cell": {"a": 8.209}, "sites": [["Mn", "8a", 0.125, 0.125, 0.125], ["Al", "16d", 0.5, 0.5, 0.5], ["O", "32e", 0.2665, 0.2665, 0.2665]], "relaxed_in": "r²SCAN+U (U = 1.7 eV on Mn)", "starting_structure": "a calculated one from the Materials Project"}, "values": {"band_gap_eV": 5.28, "gap_type": "direct, or nearly so", "valence_top_at": "Γ", "conduction_bottom_at": "Γ", "least_direct_gap_eV": 5.28, "numerical_error_eV": 0.07, "band_gap_with_spin_orbit_eV": 5.27, "band_gap_in_r²SCAN_eV": 3.18, "quasiparticle_weight_at_valence_top": 0.77, "quasiparticle_weight_at_conduction_bottom": 0.85}, "ground_state": {"method": "r²SCAN+U", "program": "our DFT code", "energy_above_hull_meV_per_atom": 0, "band_gap_eV": 3.69, "magnetic_order": "antiferromagnetic"}, "notes_on_the_results": {"notes": ["Other k-points, in another valley or along a flat band, lie so near an edge in energy that whether the gap is direct is too close to tell.", "By their charge within the atoms' spheres, the states at the top are 56% Mn d and 28% O p, and those at the bottom 24% O s and 14% Al s. At the bottom, most of the charge lies between the spheres. At the k-points that were calculated, the lowest empty level with 35% or more of its charge in d orbitals lies 1.65 eV above the bottom. It has 57% in them, with most on Mn. In r²SCAN that margin is 0.92 eV. In these runs r²SCAN's own gap is 3.18 eV. The electrons' permittivity ε∞, in the RPA on r²SCAN's orbitals, is 3.2 on the finest mesh, and 3.4 on the one before. The quasiparticles' weights Z are 0.77 at the top and 0.85 at the bottom.", "Convergence: meshes of 4 and 32 k-points, with the screening and the empty bands cut off at 100 eV, put the two edge states 4.96 eV apart. Extrapolating the mesh changes that by 0.00 eV, and extrapolating the basis by +0.32 eV. These steps are numerical, and only their sum is G₀W₀'s gap. The basis's effect was found on a coarse mesh, with cutoffs of up to 390 eV, and carried to these states by a fit on their orbitals. The gap's numerical error is about ±0.07 eV, mostly from the basis.", "With spin–orbit coupling and the spins along c, the gap is 5.27 eV and the lowest empty d level lies 1.63 eV above the bottom. The shifts are those of like states in self-consistent r²SCAN+U, at the edges' k-points and others near them in energy. That run has a U of 4 eV, starts from the collinear filling of the d orbitals, and tries no other."]}, "run_times": {"this_property": ["Our DFT code, r²SCAN+U single point with band energies (14 atoms, 7×7×7 k-mesh, bands at 2 k-points, spin-polarised): 17 s on 4 vCPUs (AMD EPYC)."]}}